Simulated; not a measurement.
{"formula": "KCaIrH6", "space_group": "F-43m", "property": "refractive index and optical absorption", "method": {"name": "r²SCAN with spin–orbit coupling, by independent particles, with the shift that would give HSE06's gap without the coupling, and without excitons, local fields or phonons", "program": "dft", "known_error": "In our tests it missed 15 measured gaps of compounds of Tl, Pb or Bi by 0.4 eV on average, mostly too low, and eight refractive indices were 4% too high."}, "notes": ["Each transition is smeared by 0.1 eV, which limits how well an onset is placed.", "If this gap lies between the filled and the empty d levels of Ir, excitations within that shell can absorb light far below it.", "The onsets share the error of HSE06's gap. In our tests on nine compounds of Pd, Pt or Ir without moments, none an oxide, fluoride or chloride, HSE06 missed the measured gap by 0.3 eV on average, either way.", "The remaining notes are on the crystal's structure and ground state.", "The gap in r²SCAN is typically 20 to 30% too narrow, by our tests.", "With spin–orbit coupling a gap in r²SCAN is usually too narrow, so it needn't be nearer the real one than the gap without."], "structure": {"cell": {"a": 7.52}, "sites": [["K", "4a", 0, 0, 0], ["Ca", "4b", 0.5, 0.5, 0.5], ["Ir", "4c", 0.25, 0.25, 0.25], ["H", "24g", 0.0276, 0.25, 0.25]], "relaxed_in": "r²SCAN", "starting_structure": "a calculated one, made by putting other elements into a structure from the Materials Project or the Crystallography Open Database and relaxing it with the learned potential PET-OMat"}, "values": {"refractive_index_at_long_wavelengths": 1.9, "electronic_permittivity": 3.62, "refractive_index_at_589_nm": 1.94, "abbe_number": 30, "onset_of_direct_absorption_at_1_per_μm_eV": 4.83, "onset_above_band_gap_eV": 0.57, "onset_of_direct_absorption_at_10_per_μm_eV": 5.48, "direct_absorption_at_589_nm_per_μm": 0, "efficiency_of_an_ideal_solar_cell_0.5_μm_thick_by_direct_absorption_percent": 0.0}, "ground_state": {"method": "r²SCAN", "program": "dft", "energy_above_hull_meV_per_atom": 54, "magnetic_order": "none"}, "notes_on_the_results": {"notes": ["Every transition is moved up by 1.00 eV, which without the coupling would make the least direct gap 4.61 eV, as in HSE06. The coupling narrows r²SCAN's least direct gap by 0.28 eV, to 3.33 eV, which the shift makes 4.33 eV. It narrows r²SCAN's band gap by 0.33 eV, and the same change turns the 4.59 eV in HSE06 into 4.26 eV.", "Direct absorption that is under 1 per μm, but can still matter in a thick piece, begins at the least direct gap of 4.33 eV.", "Up to 11 eV, the mean ε₂, smoothed by 0.1 eV, has peaks of 6.9 at 7.1 eV and 6.4 at 10.0 eV.", "Without the coupling, by the same functional and shift, absorption would reach 1 per μm at 4.73 eV, which is 0.14 eV above its band gap of 4.59 eV; the index at 589 nm would be 1.95; the Abbe number would be 30.5; a film's efficiency would be 0.0%.", "The remaining notes are on the crystal's structure and ground state.", "The crystal lies 54 meV per atom above another structure of this formula, one from our own calculations in space group P4/nmm."]}, "run_times": {"this_property": ["r²SCAN single point (9 atoms, 5×5×5 k-mesh): 4 s on 4 vCPUs (AMD EPYC).", "HSE06 single point (9 atoms, 4×4×4 k-mesh): 6 s on 16 vCPUs (AMD EPYC).", "r²SCAN+SOC single point with band energies (9 atoms, 5×5×5 k-mesh, with a search for the band edges over many further k-points): 6 s on 16 vCPUs (AMD EPYC).", "r²SCAN+SOC single point with independent-particle optics (9 atoms, 6×6×6 k-mesh, 36×36×36 k-mesh for the optics, 112 bands): 1.8 min on 16 vCPUs (AMD EPYC).", "r²SCAN single point with independent-particle optics (9 atoms, 6×6×6 k-mesh, 36×36×36 k-mesh for the optics, 56 bands): 38 s on 16 vCPUs (AMD EPYC).", "r²SCAN single point with independent-particle optics (9 atoms, 6×6×6 k-mesh, 56 bands, k·p interpolation between the k-points): 14 s on 4 vCPUs (AMD EPYC).", "Together these used 43 vCPU-minutes."]}}